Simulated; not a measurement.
{"formula": "Na3Y3NpSe8", "space_group": "R-3m", "property": "relaxed structure and formation energy", "method": {"name": "r²SCAN+rVV10", "program": "dft", "known_error": "On compounds of Pa to Cm in our tests, with or without rVV10, it missed over 50 measured formation enthalpies by 0.07 to 0.08 eV per atom and 147 volumes by 2.2% on average."}, "notes": ["A learned potential took the relaxation's first steps, and DFT finished it. No distortion of lower symmetry was looked for, except any that an order of spins or orbitals brings, so the crystal may be unstable against one.", "The values with spin–orbit coupling rest on a further run, with no atom moved and the spins started along c. All the others leave it out. With Pa to Cm we haven't tested the coupling's effect on the formation energy against measurement, and it can differ much between functionals and between programs.", "The hull is built from a list of measured and predicted phases of these elements, in the same method. Most of those were relaxed by a learned potential and then loosely by DFT, which in a few left the potential's cell as it was.", "In our tests the cohesive energies of 22 transition metals missed by 0.4 eV per atom on average, and a compound carries its elements' errors in proportion.", "In our tests the cohesive energies of Th to Cm missed by up to 1 eV per atom.", "A label such as Se1 counts that element's sites, in the structure's order.", "The formation energy is relative to bcc Na, hcp Y (ferromagnetic in r²SCAN+rVV10, unlike the real metal; the moments lower that metal by about 40 meV per Y atom), α-Np and trigonal Se.", "Our list of phases has no other structure of this formula, so none was compared.", "A partly filled 5f shell has several states in r²SCAN, and a calculation can end in one that is up to 0.1 eV per atom above the lowest, with another gap and another ranking of the magnetic orders.", "The moments on neptunium are the spins alone, without the orbital moment, which opposes the spin and is usually as large or larger. The real moments on neptunium, and their order, may be quite different, or they may vanish.", "Neptunium has no stable isotope, so this crystal is radioactive.", "With spin–orbit coupling a gap in r²SCAN+rVV10 is usually too narrow, so it needn't be nearer the real one than the gap without.", "r²SCAN+rVV10 can choose the wrong magnetic order, or give one to a crystal that really has none."], "caution": "Some of these results are doubtful; see the notes after them.", "values": {"formation_energy_eV_per_atom": -1.899, "energy_above_hull_meV_per_atom": 25, "cohesive_energy_eV_per_atom": 4.76, "band_gap_eV": 1.48, "gap_is_direct": false, "least_direct_gap_eV": 1.58, "density_g_per_cm3": 4.97, "volume_Å3_per_atom": 26.84, "magnetic_order": "antiferromagnetic", "kind_of_order_is_decided_in_this_method": true, "net_moment_μB_per_formula_unit": 0.0, "formation_energy_with_spin_orbit_eV_per_atom": -1.897, "band_gap_with_spin_orbit_eV": 1.27, "dimensions_of_bonding": 3, "is_polar": false, "nearest_neighbours_Å": {"Np–Se": 2.84, "Y–Se": 2.86, "Na–Se": 3.0}, "neighbours": {"Na": "6 Se at 3.00 Å [NaSe₆ octahedron, angles 86 to 94°]", "Y": "6 Se (4 at 2.86 and 2 at 2.87 Å) [YSe₆ octahedron, angles 87 to 93°]", "Np": "6 Se at 2.84 Å [NpSe₆ octahedron]", "Se1": "3 Y at 2.87 Å and 3 Na at 3.00 Å", "Se2": "1 Np at 2.84 Å, 2 Y at 2.86 Å and 2 Na at 3.00 Å"}, "lowest_mixture_of_other_formulas": [{"formula": "NaYSe2", "space_group": "R-3m", "share_of_atoms": 0.8, "formation_energy_eV_per_atom": -1.995, "structure_is_from": "the Materials Project"}, {"formula": "NpSe2", "space_group": "Pbcm", "share_of_atoms": 0.2, "formation_energy_eV_per_atom": -1.643, "structure_is_by_analogy": true}], "energy_above_that_mixture_meV_per_atom": 25}, "structure": {"cell": {"a": 8.235, "c": 20.565}, "sites": [["Na", "9d", 0.5, 0, 0.5], ["Y", "9e", 0.5, 0, 0], ["Np", "3a", 0, 0, 0], ["Se", "6c", 0, 0, 0.2555], ["Se", "18h", 0.1653, 0.8347, 0.0767]], "relaxed_in": "r²SCAN+rVV10", "before_relaxation": {"source": "a calculated one from the Alexandria database", "space_group": "R-3m", "cell": {"a": 8.296, "c": 21.136}, "sites": [["Na", "9d", 0.5, 0, 0.5], ["Y", "9e", 0.5, 0, 0], ["Np", "3a", 0, 0, 0], ["Se", "6c", 0, 0, 0.2567], ["Se", "18h", 0.1648, 0.8352, 0.0748]]}}, "notes_on_the_results": {"notes": ["Through its 6 Se, Na shares edges with 4 Na, 4 Y and 2 Np, and corners with 6 Y. Through its 6 Se, Y shares edges with 4 Na, 4 Y and 2 Np, and corners with 6 Na. Through its 6 Se, Np shares edges with 6 Na and 6 Y.", "Its gap is called direct or indirect in the zone of the magnetic cell, which is twice as large as the crystal's primitive cell and folds its bands. r²SCAN puts the filled 5f levels of neptunium too high and the empty ones too low, so the real gap may be much wider than r²SCAN's.", "Its band edges weren't searched for again with spin–orbit coupling, so its gap with that may be too wide."]}, "run_times": {"relaxation_and_ground_state": ["The learned potential PET-OMat, first guess at the structure, which DFT may not use (15 atoms): 6 s on 4 vCPUs (Intel Xeon).", "r²SCAN+rVV10 single point (15 atoms, 3×3×3 k-mesh, spin-polarised): 63 s on 4 vCPUs (Intel Xeon).", "r²SCAN+rVV10 single point, 12 runs (spin-polarised): from 15 s (15 atoms, 128 k-points, light settings) to 7.0 min (30 atoms, 60 k-points) on 16 vCPUs, summing to 27 min.", "r²SCAN+rVV10 relaxation, 3 runs (spin-polarised): from 66 s (15 atoms, 100 k-points, 6 steps) to 4.2 min (30 atoms, 18 k-points, 4 steps) on 16 vCPUs, summing to 6.7 min.", "r²SCAN+rVV10 relaxation (30 atoms, 18 k-points, spin-polarised, 4 steps): 5.6 min on 32 vCPUs (Intel Xeon).", "r²SCAN+rVV10 single point with band energies, 3 runs (30 atoms, spin-polarised): from 60 s (8 k-points, bands at 11 k-points) to 3.2 min (60 k-points, bands at 60 k-points) on 16 vCPUs (Intel Xeon), summing to 7.2 min.", "r²SCAN+rVV10+SOC single point with band energies (30 atoms, 8 k-points, bands at 11 k-points): 15 min on 16 vCPUs (Intel Xeon).", "Together these used 18 vCPU-hours."]}}